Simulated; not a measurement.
{"formula": "Zr2Ru5InB2", "space_group": "P4/mbm", "property": "electric field gradients and quadrupole couplings", "method": {"name": "r²SCAN", "program": "dft", "known_error": "In our tests on 74 crystals, 83 quadrupole couplings of various elements lay typically 10% from the measured ones, and within 25% four times in five, though small ones can be far off."}, "notes": ["The gradients are for atoms at rest. Vzz is the tensor's principal value of largest size. A coupling is the size of eQVzz/h, for the isotope's tabulated quadrupole moment Q (Stone, IAEA, INDC(NDS)-0833, 2021). A site's number counts its element's sites in the structure's order.", "Spin–orbit coupling is left out, which can move the gradients at and beside In. In our tests it moved some heavy elements' by next to nothing, and Bi's in Bi₂Se₃ by over half."], "caution": "Some of these results are doubtful; see the notes after them.", "values": {"sites": {"Zr": {"Vzz_1e21_V_per_m2": 4.18, "asymmetry": 0.79, "isotope": "91Zr", "quadrupole_coupling_size_MHz": 17.8, "highest_NQR_line_MHz": 4.87}, "Ru1": {"Vzz_1e21_V_per_m2": -7.11, "asymmetry": 0.05, "isotope": "101Ru", "quadrupole_coupling_size_MHz": 79.1, "highest_NQR_line_MHz": 23.7}, "Ru2": {"Vzz_1e21_V_per_m2": -1.67, "asymmetry": 0.2, "isotope": "101Ru", "quadrupole_coupling_size_MHz": 18.6, "highest_NQR_line_MHz": 5.54}, "In": {"Vzz_1e21_V_per_m2": 4.72, "asymmetry": 0.0, "Vzz_axis": "along c", "isotope": "115In", "quadrupole_coupling_size_MHz": 88.1, "highest_NQR_line_MHz": 14.7}, "B": {"Vzz_1e21_V_per_m2": 0.22, "asymmetry": 0.47, "isotope": "11B", "quadrupole_coupling_size_MHz": 0.221, "highest_NQR_line_MHz": 0.114}}}, "structure": {"cell": {"a": 9.485, "c": 3.106}, "sites": [["Zr", "4g", 0.1753, 0.6753, 0], ["Ru", "2c", 0, 0.5, 0.5], ["Ru", "8j", 0.0718, 0.223, 0.5], ["In", "2a", 0, 0, 0], ["B", "4g", 0.3776, 0.8776, 0]], "relaxed_in": "r²SCAN", "starting_structure": "a calculated one from the Alexandria database"}, "ground_state": {"method": "r²SCAN", "program": "dft", "energy_above_hull_meV_per_atom": 0, "magnetic_order": "none"}, "notes_on_the_results": {"notes": ["By Löwdin's projections, In's p orbital along the axis of Vzz holds 0.72 electrons, and the two across it 0.85 each on average. These counts move charge from anions to cations, so they compare only between sites with like neighbours, and to about 0.03 electron. In our tests an imbalance of under 0.2 electron followed the gradient poorly.", "At Zr, Ru1, Ru2 and B, a coarser mesh of k-points may change the gradient by up to a quarter, or by 0.04 × 10²¹ V/m² where it is small."]}, "run_times": {"this_property": ["r²SCAN single point with electric field gradients, 2 runs (20 atoms): 11 s (324 k-points) and 21 s (650 k-points) on 16 vCPUs (Intel Xeon).", "r²SCAN single point (20 atoms, 324 k-points): 17 s on 16 vCPUs (Intel Xeon).", "Together these used 13 vCPU-minutes."]}}